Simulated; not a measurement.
{"material": "amorphous SiO₂/largely crystalline HfO₂ with an oxide layer of 75% Ti and 25% Nb", "family": "dipole layers between amorphous silica and largely crystalline hafnia", "design": {"dopant": "Ti", "codopant": "Nb", "share": 25}, "added_cations_1e14_per_cm2": {"Nb": 1.81, "Ti": 5.44}, "method": "Learned potentials made this structure. NEP89 quenched the two films, and PET-MAD relaxed them, and then, with every mass set to 25 u, melted the middle of the stack at 5000 K, held it at 3200 K for 4.5 ps, cooled it to 1400 K in 9 ps and then to 100 K, and relaxed it. r²SCAN at 500 eV (PAW, Γ point, dipole correction) then relaxed it for up to 12 steps, towards 0.12 eV/Å. Atoms tagged 0 stayed where the potentials put them, and those tagged 2 moved as one body. The undoped stacks' and crystalline oxides' values were calculated beforehand in the DFT code, with the same PAW files. A threshold shift is the vacuum step of a blank, which is the same stack with a layer of HfO₂, less this stack's.", "check_against_measurements": "This method missed its check: for six elements, differences between mean shifts were 0.32 V off, where 0.25 was allowed and predicting no change gives 0.44. That supports a large change's direction, and not its size. The other quantities are unchecked. No measured shift was compared for Nb. Measured with Ti alone, in other stacks: about +0.25 V for 1 nm of its oxide (Maeng et al., Applied Physics Letters 96, 082905, 2010).", "limits": "There is no silicon channel, gate metal or fixed charge, and the layer was put at the interface by hand. The potentials have no explicit long-range electrostatics. PET-MAD's energies favour large dipoles more than r²SCAN's do, so it probably exaggerates differences between layers. The slab's free faces can set its gap. The melt's height is fixed by an assumed volume for each oxide, which the added thickness mostly repeats.", "note": "This is one small glass. Its step scatters from glass to glass by 0.6 to 1.2 V, depending on the layer, so only the mean of many is a prediction. A state's shares are as the DFT code divides it among the atoms, and another division would give other shares.", "zero_of_the_shifts": "The blank only adds HfO₂ to HfO₂, which should shift nothing, yet its vacuum step lies 0.26 ± 0.05 V from that of the stack with no layer, for an unknown cause. So the zero of these shifts is unsure by about that much, and those from the blank were mostly more negative than the measured ones. This layer's mean shift is negative from the blank and positive from the stack with no layer, so the calculation doesn't show which way it moves a threshold.", "threshold_shift_of_all_cells_V": {"mean": -0.107, "standard_error": 0.066, "cells": 125, "mean_from_the_stack_with_no_layer": 0.155}, "r2SCAN": {"vacuum_step_hafnia_less_silica_eV": -2.448, "slab_gap_eV": 3.262, "highest_filled_state_shares": {"Si": 0.02, "O": 0.95, "Hf": 0.02, "Nb": 0.0, "Ti": 0.01}, "lowest_empty_state_shares": {"Si": 0.0, "O": 0.2, "Hf": 0.03, "Nb": 0.0, "Ti": 0.76}, "threshold_shift_V": 0.975, "largest_force_left_eV_per_angstrom": 0.106, "dopants": {"Nb": {"effective_coordination_number": 4.9, "oxygen_bond_angstrom": 1.915, "share_of_its_oxygens_on_Si": 0.6, "share_of_its_oxygens_on_Hf": 0.2}, "Ti": {"effective_coordination_number": 4.49, "oxygen_bond_angstrom": 1.86, "share_of_its_oxygens_on_Si": 0.33, "share_of_its_oxygens_on_Hf": 0.58}}, "Si_O_Si_bridges": 40, "oxygens_on_one_Si": 16, "O_O_bonds": 0}, "structure_from_the_learned_potentials": {"cell_angstrom": [10.5, 10.5, 29.0], "elements": "Si Si O O O O O Si O O Si O O O Si O O O Si O O Si Si O O O O Si O O O O Si O Si O Si O Si O O O O O Si O Si Si Si O O Si Si O O O O O O Si O O O O O Si O Si Si O Si O O O O Hf O Hf Hf Hf O O O O O O Hf Hf Hf O O O Hf Hf Hf O O O O O Hf O O O O Hf Hf O O Hf O Hf O O O Hf Hf O O O Hf Hf O O Hf O Hf Hf O Hf O Hf O O O O O O O O O O O O Nb O O Ti Ti O Ti Ti O O O O Ti O O O Nb O O O O O O Ti O", "tags": "0001110101000000110010010001101100011110110111111000000001011011000101102221221221121121121221121121222211112222121212121211112221221111111122221111111111111111111111111", "positions_angstrom": [[7.484, 8.54, 6.161], [7.099, 0.85, 6.15], [1.597, 6.34, 5.819], [5.896, 8.732, 12.805], [6.953, 2.74, 10.895], [8.22, 9.427, 11.606], [4.735, 9.194, 8.828], [1.484, 7.981, 10.946], [6.748, 2.186, 5.284], [10.212, 0.657, 11.121], [2.865, 2.581, 6.286], [6.34, 3.605, 7.394], [8.898, 7.745, 6.208], [1.711, 3.65, 5.85], [1.023, 4.974, 6.461], [5.766, 0.5, 7.05], [2.893, 5.372, 12.69], [8.141, 7.887, 13.875], [5.43, 6.338, 5.925], [4.28, 2.982, 5.646], [5.348, 1.014, 12.448], [6.027, 9.98, 8.3], [9.657, 0.68, 7.98], [10.158, 3.166, 11.4], [5.428, 6.012, 7.54], [2.886, 7.628, 7.776], [1.308, 4.886, 8.063], [3.788, 4.234, 11.948], [1.628, 6.552, 10.174], [9.919, 5.189, 6.269], [6.66, 0.166, 9.611], [0.052, 5.575, 12.658], [6.574, 5.019, 8.177], [10.076, 2.051, 8.774], [5.82, 3.424, 5.853], [1.739, 2.064, 10.158], [7.478, 9.161, 13.033], [3.558, 9.984, 13.47], [0.76, 8.699, 16.289], [6.456, 7.503, 5.495], [4.338, 1.647, 9.903], [9.926, 5.228, 10.032], [7.07, 8.876, 7.709], [5.387, 4.574, 12.071], [6.733, 4.305, 11.194], [6.464, 5.0, 9.759], [9.692, 4.715, 11.545], [4.657, 8.867, 13.867], [9.499, 9.777, 10.653], [3.097, 2.569, 7.886], [2.08, 8.963, 5.69], [1.762, 10.338, 6.52], [2.645, 7.499, 6.171], [8.332, 1.097, 7.17], [2.472, 10.2, 7.964], [7.482, 9.965, 5.35], [10.321, 6.966, 8.22], [2.575, 8.902, 10.198], [4.007, 6.961, 5.482], [0.597, 5.888, 9.144], [9.277, 0.595, 18.159], [2.395, 1.121, 5.766], [9.31, 10.006, 9.051], [3.412, 4.01, 10.359], [0.201, 0.15, 6.85], [9.241, 6.435, 7.098], [7.943, 5.784, 7.79], [0.142, 2.022, 10.351], [3.154, 8.936, 8.698], [10.476, 8.509, 10.784], [3.11, 2.615, 9.518], [5.884, 4.93, 5.197], [5.706, 4.08, 21.786], [5.709, 7.58, 21.78], [8.234, 0.586, 21.98], [0.416, 7.663, 19.598], [8.231, 7.584, 21.977], [4.45, 0.58, 23.364], [5.43, 0.462, 19.71], [9.7, 4.082, 23.376], [2.98, 7.577, 21.971], [7.899, 9.109, 16.37], [4.424, 5.864, 19.591], [0.459, 0.593, 21.782], [10.305, 8.243, 17.598], [1.567, 5.676, 20.155], [4.451, 4.078, 23.369], [8.01, 2.238, 18.288], [6.79, 0.396, 15.73], [5.74, 2.332, 23.743], [2.18, 9.345, 16.849], [0.456, 4.08, 21.792], [9.7, 7.583, 23.364], [7.968, 5.596, 18.336], [0.131, 4.127, 19.692], [3.3, 2.326, 23.798], [6.898, 9.343, 20.107], [1.177, 4.445, 17.89], [0.492, 9.334, 23.726], [6.801, 2.244, 20.034], [1.868, 9.33, 22.259], [0.458, 7.579, 21.782], [2.984, 0.583, 21.973], [3.301, 9.328, 23.784], [9.605, 5.997, 19.506], [0.187, 0.665, 19.632], [5.391, 3.984, 19.699], [6.684, 0.352, 18.063], [8.55, 5.838, 23.797], [9.703, 0.584, 23.367], [5.711, 0.59, 21.784], [1.864, 2.33, 22.272], [1.258, 4.961, 15.002], [5.74, 9.331, 23.731], [7.7, 2.01, 16.358], [7.116, 5.832, 22.269], [10.426, 4.395, 16.299], [8.232, 4.083, 21.989], [6.343, 6.651, 15.855], [3.302, 5.833, 23.795], [5.63, 7.588, 19.648], [7.119, 9.334, 22.268], [1.638, 2.448, 20.115], [6.856, 5.73, 20.138], [8.215, 9.369, 18.422], [3.575, 6.058, 16.578], [4.449, 7.577, 23.359], [1.864, 5.827, 22.271], [8.553, 9.333, 23.795], [2.847, 5.609, 18.336], [0.49, 5.835, 23.743], [7.116, 2.334, 22.274], [1.674, 9.537, 19.941], [9.227, 3.929, 18.049], [3.845, 0.527, 18.328], [7.558, 10.471, 13.972], [9.64, 9.27, 19.903], [4.355, 9.207, 20.041], [4.621, 8.15, 17.858], [6.672, 4.04, 18.161], [8.552, 2.332, 23.803], [5.74, 5.831, 23.736], [0.492, 2.33, 23.746], [2.98, 4.079, 21.986], [3.942, 1.339, 13.809], [3.461, 2.882, 12.79], [5.307, 9.234, 15.353], [3.09, 9.193, 18.503], [4.682, 7.371, 16.064], [3.762, 3.704, 18.282], [5.86, 1.307, 10.778], [7.951, 7.424, 15.605], [8.102, 4.857, 11.889], [8.921, 5.935, 16.371], [0.944, 7.544, 15.166], [2.163, 7.501, 18.586], [0.998, 1.079, 16.089], [1.732, 7.836, 12.516], [5.183, 1.519, 15.13], [0.097, 10.056, 15.646], [1.547, 6.294, 13.668], [4.301, 2.194, 20.133], [2.39, 1.43, 15.022], [3.912, 7.48, 14.317], [10.433, 2.521, 15.828], [9.579, 2.366, 19.931], [1.378, 1.278, 17.963], [2.975, 2.136, 18.798], [7.284, 7.494, 18.337]]}, "structure_after_r2SCAN": {"cell_angstrom": [10.5, 10.5, 29.0], "elements": "Si Si O O O O O Si O O Si O O O Si O O O Si O O Si Si O O O O Si O O O O Si O Si O Si O Si O O O O O Si O Si Si Si O O Si Si O O O O O O Si O O O O O Si O Si Si O Si O O O O Hf O Hf Hf Hf O O O O O O Hf Hf Hf O O O Hf Hf Hf O O O O O Hf O O O O Hf Hf O O Hf O Hf O O O Hf Hf O O O Hf Hf O O Hf O Hf Hf O Hf O Hf O O O O O O O O O O O O Nb O O Ti Ti O Ti Ti O O O O Ti O O O Nb O O O O O O Ti O", "tags": "0001110101000000110010010001101100011110110111111000000001011011000101102221221221121121121221121121222211112222121212121211112221221111111122221111111111111111111111111", "positions_angstrom": [[7.484, 8.54, 6.161], [7.099, 0.85, 6.15], [1.597, 6.34, 5.819], [6.034, 8.314, 12.652], [6.972, 2.68, 10.804], [8.252, 9.166, 11.399], [4.735, 9.194, 8.828], [1.578, 7.899, 10.951], [6.748, 2.186, 5.284], [10.171, 0.586, 11.092], [2.865, 2.581, 6.286], [6.34, 3.605, 7.394], [8.898, 7.745, 6.208], [1.711, 3.65, 5.85], [1.023, 4.974, 6.461], [5.766, 0.5, 7.05], [2.965, 5.116, 12.503], [8.354, 7.468, 13.573], [5.43, 6.338, 5.925], [4.28, 2.982, 5.646], [5.6, 0.694, 12.38], [6.027, 9.98, 8.3], [9.657, 0.68, 7.98], [10.213, 3.09, 11.377], [5.428, 6.012, 7.54], [2.886, 7.628, 7.776], [1.308, 4.886, 8.063], [3.938, 3.987, 11.901], [1.667, 6.489, 10.151], [9.919, 5.189, 6.269], [6.763, 0.136, 9.571], [0.085, 5.426, 12.627], [6.574, 5.019, 8.177], [10.076, 2.051, 8.774], [5.82, 3.424, 5.853], [1.763, 1.941, 10.15], [7.61, 8.759, 12.826], [3.79, 9.67, 13.376], [1.023, 8.259, 16.153], [6.456, 7.503, 5.495], [4.323, 1.392, 9.871], [9.938, 5.194, 10.012], [7.07, 8.876, 7.709], [5.486, 4.462, 12.089], [6.788, 4.238, 11.154], [6.491, 4.99, 9.763], [9.72, 4.621, 11.494], [4.822, 8.485, 13.732], [9.557, 9.672, 10.576], [3.097, 2.569, 7.886], [2.08, 8.963, 5.69], [1.762, 10.338, 6.52], [2.645, 7.499, 6.171], [8.332, 1.097, 7.17], [2.472, 10.2, 7.964], [7.482, 9.965, 5.35], [10.321, 6.966, 8.22], [2.638, 8.857, 10.22], [4.007, 6.961, 5.482], [0.6, 5.879, 9.13], [9.638, -0.008, 17.952], [2.395, 1.121, 5.766], [9.381, 9.942, 8.99], [3.575, 3.795, 10.318], [0.201, 0.15, 6.85], [9.241, 6.435, 7.098], [7.943, 5.784, 7.79], [0.163, 1.939, 10.332], [3.154, 8.936, 8.698], [10.595, 8.473, 10.795], [3.151, 2.44, 9.494], [5.884, 4.93, 5.197], [6.136, 3.441, 21.537], [6.138, 6.941, 21.53], [8.664, -0.052, 21.731], [0.778, 7.066, 19.388], [8.661, 6.946, 21.728], [4.88, -0.059, 23.114], [5.808, -0.172, 19.478], [10.129, 3.444, 23.126], [3.41, 6.938, 21.721], [8.216, 8.528, 16.121], [4.817, 5.24, 19.334], [0.889, -0.046, 21.533], [10.58, 7.768, 17.447], [1.994, 5.032, 19.913], [4.881, 3.439, 23.12], [8.407, 1.656, 18.062], [7.014, -0.128, 15.593], [6.17, 1.693, 23.494], [2.491, 8.785, 16.674], [0.885, 3.441, 21.543], [10.13, 6.944, 23.115], [8.353, 5.006, 18.097], [0.55, 3.528, 19.436], [3.73, 1.687, 23.549], [7.293, 8.712, 19.869], [1.554, 3.886, 17.616], [0.921, 8.696, 23.477], [7.206, 1.622, 19.795], [2.298, 8.692, 22.01], [0.888, 6.94, 21.532], [3.414, -0.056, 21.724], [3.731, 8.689, 23.535], [10.007, 5.41, 19.265], [0.567, 0.058, 19.405], [5.782, 3.366, 19.455], [7.038, -0.28, 17.84], [8.98, 5.199, 23.548], [10.133, -0.055, 23.117], [6.14, -0.049, 21.535], [2.294, 1.691, 22.023], [1.552, 4.549, 14.777], [6.169, 8.692, 23.482], [8.024, 1.434, 16.17], [7.546, 5.194, 22.019], [10.753, 3.93, 16.043], [8.661, 3.444, 21.74], [6.629, 6.163, 15.484], [3.731, 5.194, 23.545], [6.016, 6.96, 19.404], [7.548, 8.696, 22.018], [2.065, 1.816, 19.882], [7.259, 5.112, 19.9], [8.608, 8.75, 18.181], [3.942, 5.43, 16.288], [4.878, 6.939, 23.109], [2.293, 5.188, 22.022], [8.982, 8.695, 23.546], [3.242, 4.999, 18.059], [0.92, 5.196, 23.494], [7.546, 1.695, 22.025], [2.071, 8.903, 19.71], [9.609, 3.354, 17.84], [4.201, -0.114, 18.106], [7.738, 10.013, 13.825], [10.014, 8.672, 19.722], [4.742, 8.569, 19.804], [4.952, 7.499, 17.628], [7.053, 3.449, 17.925], [8.982, 1.694, 23.553], [6.169, 5.193, 23.486], [0.922, 1.691, 23.496], [3.41, 3.44, 21.737], [4.219, 1.021, 13.714], [3.72, 2.619, 12.749], [5.521, 8.754, 15.214], [3.447, 8.546, 18.278], [4.965, 6.816, 15.793], [4.147, 3.091, 18.041], [5.912, 1.222, 10.711], [8.255, 6.904, 15.281], [8.148, 4.752, 11.878], [9.207, 5.393, 16.137], [1.078, 7.074, 15.076], [2.478, 6.869, 18.309], [1.23, 0.66, 15.88], [1.856, 7.646, 12.506], [5.442, 1.074, 15.056], [0.387, 9.594, 15.48], [1.67, 6.005, 13.516], [4.708, 1.575, 19.874], [2.665, 1.062, 14.926], [4.054, 7.094, 14.146], [10.662, 2.068, 15.574], [10.006, 1.763, 19.703], [1.704, 0.749, 17.728], [3.368, 1.512, 18.535], [7.619, 6.886, 18.077]]}, "run_times": ["melt and quench of 2 cells with the learned potential PET-MAD, 64 runs (169 atoms): 2,472 to 5,498 s each on 4 vCPUs (AMD EPYC, Intel Xeon).", "r²SCAN relaxation, 127 runs (169 atoms): 113 to 826 s each on 16 vCPUs (AMD EPYC, Intel Xeon).", "HSE06 single point, 4 runs (169 atoms): 507 to 950 s each on 16 vCPUs (AMD EPYC, Intel Xeon)."]}